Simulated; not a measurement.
{"formula": "TaCu5Au4", "space_group": "P4/mmm", "property": "orbital make-up of the electronic states", "method": {"name": "r²SCAN, with Löwdin's projections of the states", "program": "our DFT code", "known_error": "In our tests on 61 crystals, our DFT code and VASP agreed within 0.05 eV on a centre and 1 point on a share nine times in ten, but another choice of orbitals often changes a share by 10 to 60% of itself, and typically moves a centre by 0.1 eV, or by 0.3 for an early metal's d and 0.7 for a metal's p."}, "notes": ["Our DFT code projects the states on free atoms' orbitals, made orthogonal by Löwdin's method, and our own script averages over energy, so counts and shares are approximate.", "A shell's centre is the mean energy of the middle 80% of its filled states, over all its element's atoms, and its marks are the means around their 10% and 90% points. Its count includes its share of the bonds, so a formally empty shell has one too.", "Energies are from the Fermi level, and states are counted down to −12 eV, or −17 for Ta 5d. A shell may have gaps between its marks, so its centre is a mean and needn't be a level. Weight in a distant band can pull a mark far out, and the centre too.", "Densities of states are of both spins, and are converged to about 5%, except beside narrow peaks and in dips. Those at the Fermi level are averaged over about 0.1 eV, so beside a steep edge they take in its tail.", "These states are calculated without spin–orbit coupling, which would split Au 5d and Ta 5d."], "caution": "Some of these results are doubtful; see the notes after them.", "structure": {"cell": {"a": 3.166, "c": 14.482}, "sites": [["Ta", "1a", 0, 0, 0], ["Cu", "1d", 0.5, 0.5, 0.5], ["Cu", "2h", 0.5, 0.5, 0.1022], ["Cu", "2h", 0.5, 0.5, 0.3011], ["Au", "2g", 0, 0, 0.1997], ["Au", "2g", 0, 0, 0.4001]], "relaxed_in": "r²SCAN", "starting_structure": "a calculated one from the Alexandria database"}, "values": {"filled_shells": {"Ta 5d": {"electrons_per_atom": 4.2, "centre_eV": -2.51, "lower_mark_eV": -5.7, "upper_mark_eV": -0.3}, "Cu 3d": {"electrons_per_atom": 9.7, "centre_eV": -2.87, "lower_mark_eV": -4.8, "upper_mark_eV": -1.8}, "Au 5d": {"electrons_per_atom": 9.7, "centre_eV": -4.93, "lower_mark_eV": -6.5, "upper_mark_eV": -2.4}}, "states_at_the_fermi_level_per_eV_per_atom": 0.36, "mean_states_per_eV_per_atom_in_ranges_from_the_fermi_level": {"−1.5 to 0 eV": 0.42, "−0.3 to 0 eV": 0.38, "0 to 0.3 eV": 0.35, "0 to 1.5 eV": 0.36}, "shares_at_the_fermi_level_percent": {"Ta 5d": 34, "Cu 3d": 17, "Au 5d": 8, "the rest": 41}, "states_at_the_fermi_level_per_eV_per_atom_of_its_element": {"Ta 5d": 1.23, "Cu 3d": 0.12, "Au 5d": 0.075}}, "ground_state": {"method": "r²SCAN", "program": "our DFT code", "energy_above_hull_meV_per_atom": 61, "magnetic_order": "none"}, "notes_on_the_results": {"notes": ["Within 1.5 eV of the Fermi level the density of states, per eV and atom and averaged over about 0.1 eV, is highest (0.55) at the lower end of that range. Within 1.5 eV of the Fermi level it is lowest (0.29) at +0.75 eV.", "The rest of the states lies in shells that aren't named, such as most elements' outer s, or in no orbital, as between the atoms. At the Fermi level it is so large that the named shells are a poor description. Most metals' empty p shells aren't projected on, so their neighbours' counts and shares take in part of that weight."]}, "run_times": {"this_property": ["Our DFT code, r²SCAN single point with density of states (10 atoms, 363 k-points, 2,205-point k-mesh for the density of states): 13 s on 16 vCPUs (AMD EPYC)."]}}